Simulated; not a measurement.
{"formula": "C30H18N6", "space_group": "P-1", "property": "Bader charges", "method": {"name": "r²SCAN+rVV10, with Bader's analysis of the density", "program": "our DFT code", "known_error": "In our tests on over 100 crystals, our DFT code's and VASP's mean charges of an element differed by 0.01 e in the median, and by about 0.3 e at most, in perchlorates, where our DFT code's match a calculation with all the electrons."}, "notes": ["Sites are numbered by element in the order of the structure's list, and are given only where an element's atoms differ by 0.05 e or more.", "A Bader charge is not an oxidation state: in a salt it's usually smaller, and in an alloy it also counts how the atoms share the space.", "Our own script averages the atoms' charges, and gives any maximum of the density on a bond between two like atoms of a non-metal or metalloid to those atoms.", "The remaining notes are on the crystal's structure and ground state.", "In a crystal of molecules, the gap in r²SCAN+rVV10 was typically 35 to 45% narrower than by G₀W₀ in our tests."], "values": {"mean_charges_e": {"C": 0.2, "H": 0.08, "N": -1.26}, "charges_of_unlike_sites_e": {"C1": -0.01, "C2": 0.0, "C3": 0.99, "C4": -0.01, "C5": -0.04, "C6": -0.01, "C7": -0.04, "C8": 0.19, "C9": -0.04, "C10": -0.02, "C11": 0.55, "C12": 1.0, "C13": -0.05, "C14": -0.04, "C15": 0.55, "H1": 0.09, "H2": 0.1, "H3": 0.06, "H4": 0.05, "H5": 0.18, "H6": 0.06, "H7": 0.08, "H8": 0.06, "H9": 0.08}, "mean_basin_volumes_Å3": {"C": 9.9, "H": 6.2, "N": 19.9}}, "structure": {"cell": {"a": 6.981, "b": 6.957, "c": 12.441, "alpha": 77.36, "beta": 90.16, "gamma": 64.48}, "sites": [["C", "2i", 0.0167, 0.4942, 0.249], ["C", "2i", 0.0336, 0.5096, 0.9436], ["C", "2i", 0.0461, 0.7084, 0.5268], ["C", "2i", 0.0778, 0.5121, 0.1432], ["C", "2i", 0.1588, 0.5473, 0.7286], ["C", "2i", 0.2102, 0.5504, 0.919], ["C", "2i", 0.2118, 0.9465, 0.1419], ["C", "2i", 0.2248, 0.5585, 0.6116], ["C", "2i", 0.2448, 0.9431, 0.2509], ["C", "2i", 0.2727, 0.5689, 0.813], ["C", "2i", 0.3568, 0.9727, 0.0668], ["C", "2i", 0.4026, 0.6152, 0.5952], ["C", "2i", 0.4215, 0.9684, 0.2905], ["C", "2i", 0.4356, 0.006, 0.7793], ["C", "2i", 0.4635, 0.0018, 0.8931], ["H", "2i", 0.1079, 0.5096, 0.3144], ["H", "2i", 0.0731, 0.9355, 0.1097], ["H", "2i", 0.1328, 0.9249, 0.3077], ["H", "2i", 0.2157, 0.5433, 0.1292], ["H", "2i", 0.279, 0.3948, 0.5948], ["H", "2i", 0.2998, 0.5738, 0.9818], ["H", "2i", 0.2983, 0.99, 0.7498], ["H", "2i", 0.4094, 0.602, 0.7967], ["H", "2i", 0.4416, 0.9705, 0.3767], ["N", "2i", 0.0949, 0.178, 0.5405], ["N", "2i", 0.3231, 0.9749, 0.9605], ["N", "2i", 0.4538, 0.3452, 0.4181]], "relaxed_in": "r²SCAN+rVV10", "starting_structure": "a measured one from the Crystallography Open Database"}, "ground_state": {"method": "r²SCAN+rVV10", "program": "our DFT code", "energy_above_hull_meV_per_atom": 278, "magnetic_order": "none"}, "notes_on_the_results": {"notes": ["The remaining notes are on the crystal's structure and ground state.", "Its volume ends 8% smaller than in the measured structure from which it began. The calculation leaves out thermal and zero-point expansion."]}, "run_times": {"this_property": ["Our DFT code, r²SCAN+rVV10 single point with Bader charges (54 atoms, 90 k-points): 42 s on 16 vCPUs (Intel Xeon)."]}}